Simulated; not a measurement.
{"formula": "Ba2Pd6GaBi", "space_group": "C2/m", "property": "electric field gradients and quadrupole couplings", "method": {"name": "r²SCAN", "program": "our DFT code", "known_error": "In our tests on 74 crystals, 83 quadrupole couplings of various elements lay typically 10% from the measured ones, and within 25% four times in five, though small ones can be far off."}, "notes": ["The gradients are for atoms at rest. Vzz is the tensor's principal value of largest size. A coupling is the size of eQVzz/h, for the isotope's tabulated quadrupole moment Q (Stone, IAEA, INDC(NDS)-0833, 2021, and for Bi arXiv:2503.19488). A site's number counts its element's sites in the structure's order. The gradients are calculated with harder PAW data than usual, which can change the gradients at elements other than Bi by about a tenth.", "Spin–orbit coupling is left out, which can move the gradients at and beside Bi. In our tests it moved some heavy elements' by next to nothing, and Bi's in Bi₂Se₃ by over half."], "caution": "Some of these results are doubtful; see the notes after them.", "structure": {"cell": {"a": 12.433, "b": 5.736, "c": 8.676, "beta": 130.39}, "sites": [["Ba", "4i", 0.2583, 0, 0.7154], ["Pd", "4i", 0.2438, 0, 0.1072], ["Pd", "8j", 0.0274, 0.2412, 0.7857], ["Ga", "2a", 0, 0, 0], ["Bi", "2d", 0, 0.5, 0.5]], "relaxed_in": "r²SCAN", "starting_structure": "a calculated one from the Alexandria database"}, "values": {"sites": {"Ba": {"Vzz_1e21_V_per_m2": 2.95, "asymmetry": 0.19, "isotope": "137Ba", "quadrupole_coupling_size_MHz": 16.8, "highest_NQR_line_MHz": 8.46}, "Pd1": {"Vzz_1e21_V_per_m2": -8.03, "asymmetry": 0.03, "isotope": "105Pd", "quadrupole_coupling_size_MHz": 128, "highest_NQR_line_MHz": 38.4}, "Pd2": {"Vzz_1e21_V_per_m2": -8.59, "asymmetry": 0.55, "isotope": "105Pd", "quadrupole_coupling_size_MHz": 137, "highest_NQR_line_MHz": 39.0}, "Ga": {"Vzz_1e21_V_per_m2": -13.4, "asymmetry": 0.06, "isotope": "69Ga", "quadrupole_coupling_size_MHz": 55.2, "highest_NQR_line_MHz": 27.6}, "Bi": {"Vzz_1e21_V_per_m2": 7.81, "asymmetry": 0.56, "Vzz_axis": "at 71° to its shortest bond (to Pd)", "isotope": "209Bi", "quadrupole_coupling_size_MHz": 79.7, "highest_NQR_line_MHz": 12.9}}}, "ground_state": {"method": "r²SCAN", "program": "our DFT code", "energy_above_hull_meV_per_atom": 65, "magnetic_order": "none"}, "notes_on_the_results": {"notes": ["By Löwdin's projections, Bi's p orbital along the axis of Vzz holds 1.18 electrons, and the two across it 1.17 each on average. These counts move charge from anions to cations, so they compare only between sites with like neighbours, and to about 0.03 electron. In our tests an imbalance of under 0.2 electron followed the gradient poorly.", "The gradient at Pd1 and Pd2 is what is left of large parts that cancel. In our repeats of gradients over 0.3 × 10²¹ V/m² that passed our other checks, our DFT code's and VASP's sizes differed by over a quarter at 3 of 36 sites of Pd and 12 of 55 of Pt.", "At Ba, Pd1, Pd2 and Ga, a coarser mesh of k-points may change the gradient by up to a quarter, or by 0.04 × 10²¹ V/m² where it is small."]}, "run_times": {"this_property": ["Our DFT code, r²SCAN single point with electric field gradients, 2 runs (10 atoms, 800 eV cutoff): 71 s (864 k-points) and 2.5 min (1,792 k-points) on 16 vCPUs (AMD EPYC).", "Our DFT code, r²SCAN single point (10 atoms, 384 k-points): 21 s on 16 vCPUs (AMD EPYC).", "Together these used 64 vCPU-minutes."]}}